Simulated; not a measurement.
{"formula": "SrCaPt2", "space_group": "P-6m2", "property": "Bader charges", "method": {"name": "r²SCAN, with Bader's analysis of the density", "program": "our DFT code", "known_error": "In our tests on over 100 crystals, our DFT code's and VASP's mean charges of an element differed by 0.01 e in the median, and by about 0.3 e at most, in perchlorates, where our DFT code's match a calculation with all the electrons."}, "notes": ["A Bader charge is not an oxidation state: in a salt it's usually smaller, and in an alloy it also counts how the atoms share the space.", "Our own script averages the atoms' charges, and gives any maximum of the density on a bond between two like atoms of a non-metal or metalloid to those atoms.", "Electrons between the atoms, as in an electride, count as an atom's unless the density has a maximum there.", "The values leave out spin–orbit coupling."], "structure": {"cell": {"a": 4.698, "c": 5.411}, "sites": [["Sr", "1a", 0, 0, 0], ["Ca", "1d", "1/3", "2/3", 0.5], ["Pt", "2i", "2/3", "1/3", 0.2536]], "relaxed_in": "r²SCAN", "starting_structure": "a calculated one from the Open Quantum Materials Database"}, "values": {"mean_charges_e": {"Sr": 1.34, "Ca": 1.39, "Pt": -1.37}, "mean_basin_volumes_Å3": {"Sr": 19.2, "Ca": 15.0, "Pt": 34.6}}, "ground_state": {"method": "r²SCAN", "program": "our DFT code", "energy_above_hull_meV_per_atom": 24, "magnetic_order": "none"}, "run_times": {"this_property": ["Our DFT code, r²SCAN single point with Bader charges (4 atoms, 2,548 k-points): 21 s on 4 vCPUs (AMD EPYC)."]}}